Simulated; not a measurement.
{"formula": "Li3PrSb2", "space_group": "P-3m1", "property": "Bader charges", "method": {"name": "r²SCAN, with Bader's analysis of the density", "program": "our DFT code", "known_error": "In our tests on ten compounds of lanthanides with 4f in the core, our DFT code's charge on the lanthanide was 0.03 to 0.08 e higher than VASP's, and no other element's differed by more."}, "notes": ["A Bader charge is not an oxidation state: in a salt it's usually smaller, and in an alloy it also counts how the atoms share the space.", "Our own script averages the atoms' charges, and gives any maximum of the density on a bond between two like atoms of a non-metal or metalloid to those atoms.", "Electrons between the atoms, as in an electride, count as an atom's unless the density has a maximum there.", "The values leave out spin–orbit coupling.", "The remaining notes are on the crystal's structure and ground state.", "Pr is calculated as trivalent, with its 4f electrons held in the core, so their moment and levels are left out. Its PAW file is pslibrary's, regenerated with an added f projector that was set by agreement with VASP.", "The ground state's values with spin–orbit coupling are our DFT code's without it, plus the changes that VASP finds in r²SCAN, since our DFT code can't add it with our PAW files that hold 4f electrons in the core."], "caution": "The crystal's structure or ground state is in some doubt; see the notes after the results.", "values": {"mean_charges_e": {"Li": 0.86, "Pr": 1.61, "Sb": -2.1}, "mean_basin_volumes_Å3": {"Li": 3.9, "Pr": 23.2, "Sb": 50.6}}, "structure": {"cell": {"a": 4.608, "c": 7.397}, "sites": [["Li", "1a", 0, 0, 0], ["Li", "2d", "1/3", "2/3", 0.1442], ["Pr", "1b", 0, 0, 0.5], ["Sb", "2d", "1/3", "2/3", 0.7574]], "relaxed_in": "r²SCAN", "starting_structure": "a calculated one from the Materials Project"}, "ground_state": {"method": "r²SCAN", "program": "our DFT code", "energy_above_hull_meV_per_atom": 0, "magnetic_order_without_4f_moments": "none"}, "notes_on_the_results": {"notes": ["The remaining notes are on the crystal's structure and ground state.", "The ground state's bands, in r²SCAN, touch or overlap only slightly, and that functional can close a real gap."]}, "run_times": {"this_property": ["Our DFT code, r²SCAN single point with Bader charges (6 atoms, 847 k-points): 13 s on 4 vCPUs (AMD EPYC)."]}}